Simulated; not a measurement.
{"formula": "C6S4I4", "space_group": "P-1", "property": "relaxed structure and formation energy", "method": {"name": "r²SCAN+rVV10", "program": "dft", "known_error": "On crystals of molecules or chains in our tests, it missed measured formation enthalpies by 0.07 eV per atom and volumes by 3% on average. Its competing phases and elements may have used any of our builds. Put on one zero, their energies agreed within 0.13 meV per atom in nine of ten, but about one magnetic run in fifty ended in another state."}, "notes": ["The values with spin–orbit coupling rest on a further run, with no atom moved. All the others leave it out.", "The hull is built from a list of measured and predicted phases of these elements, in the same method. Most of those were relaxed by a learned potential and then loosely by DFT, which in a few left the potential's cell as it was.", "The cohesive energy is relative to free atoms, and not to free molecules.", "A label such as C1 counts that element's sites, in the structure's order."], "caution": "Some of these results are doubtful; see the notes after them.", "structure": {"cell": {"a": 4.126, "b": 11.56, "c": 14.242, "alpha": 95.36, "beta": 92.31, "gamma": 96.37}, "sites": [["C", "2i", 0.01, 0.0413, 0.4693], ["C", "2i", 0.046, 0.7715, 0.6148], ["C", "2i", 0.0774, 0.1541, 0.3216], ["C", "2i", 0.0993, 0.5398, 0.0288], ["C", "2i", 0.4332, 0.6557, 0.1724], ["C", "2i", 0.455, 0.7274, 0.1035], ["S", "2i", 0.1163, 0.8195, 0.504], ["S", "2i", 0.161, 0.0192, 0.3562], ["S", "2i", 0.2156, 0.5177, 0.1456], ["S", "2i", 0.2619, 0.6756, 0.9943], ["I", "2i", 0.1653, 0.6049, 0.6325], ["I", "2i", 0.1788, 0.1845, 0.1841], ["I", "2i", 0.3027, 0.1043, 0.8872], ["I", "2i", 0.3566, 0.3041, 0.6912]], "relaxed_in": "r²SCAN+rVV10", "before_relaxation": {"source": "a measured one from the Crystallography Open Database", "space_group": "P-1", "cell": {"a": 4.19, "b": 11.746, "c": 14.294, "alpha": 95.18, "beta": 91.92, "gamma": 96.69}, "sites": [["C", "2i", 0.0118, 0.0402, 0.47], ["C", "2i", 0.0417, 0.7757, 0.6132], ["C", "2i", 0.0818, 0.1516, 0.3224], ["C", "2i", 0.102, 0.5396, 0.028], ["C", "2i", 0.4258, 0.6542, 0.1695], ["C", "2i", 0.4396, 0.7241, 0.1015], ["S", "2i", 0.1118, 0.8222, 0.5034], ["S", "2i", 0.1524, 0.0182, 0.356], ["S", "2i", 0.209, 0.5184, 0.1448], ["S", "2i", 0.2558, 0.6733, 0.9929], ["I", "2i", 0.1489, 0.6103, 0.6308], ["I", "2i", 0.1815, 0.1828, 0.1857], ["I", "2i", 0.3211, 0.1089, 0.8899], ["I", "2i", 0.3767, 0.3052, 0.6941]]}}, "values": {"formation_energy_eV_per_atom": 0.459, "energy_above_hull_meV_per_atom": 459, "cohesive_energy_eV_per_atom": 4.14, "band_gap_eV": 1.13, "gap_is_direct": false, "least_direct_gap_eV": 1.26, "density_g_per_cm3": 3.5, "volume_Å3_per_atom": 23.97, "magnetic_order": "none", "formation_energy_with_spin_orbit_eV_per_atom": 0.463, "band_gap_with_spin_orbit_eV": 1.14, "least_direct_gap_with_spin_orbit_eV": 1.27, "dimensions_of_bonding": 0, "is_polar": false, "nearest_neighbours_Å": {"C–C": 1.34, "C–S": 1.74, "C–I": 2.07}, "neighbours": {"C1 and C4": "1 C at 1.35 Å and 2 S at 1.76 Å", "C2, C3, C5 and C6": "1 C at 1.34 Å, 1 S at 1.74 to 1.75 Å (C–C–S 117 to 118°) and 1 I at 2.07 to 2.09 Å", "S1, S2, S3 and S4": "2 C at 1.74 to 1.76 Å (95 to 96° apart)", "I1, I2, I3 and I4": "1 C at 2.07 to 2.09 Å"}, "lowest_mixture_of_other_formulas": [{"formula": "C", "share_of_atoms": 0.429}, {"formula": "I2", "share_of_atoms": 0.286}, {"formula": "S", "share_of_atoms": 0.286}], "energy_above_that_mixture_meV_per_atom": 459}, "measured": ["The calculation began from the structure of COD 7204116 (doi:10.1039/b101866n)."], "notes_on_the_results": {"notes": ["DFT reaches this structure both by itself and after a learned potential has taken the relaxation's first steps. No distortion of lower symmetry was looked for, except any that an order of spins or orbitals brings, so the crystal may be unstable against one.", "The strongest bonds, judged by their lengths, form separate C₆S₄I₄ groups, and the shortest contact between those is S–I at 3.43 Å.", "The formation energy is relative to graphite, orthorhombic S₈ and solid I₂.", "No other structure of this formula was found to lie lower.", "No moments survive from a start with parallel spins.", "The band gap is indirect, from Γ to a point near k = (−0.44, 0.27, 0.17). The least direct gap lies at a point near k = (0, −0.23, 0.21). Here k is in the reciprocal axes of the conventional cell.", "In our tests on crystals of molecules, so narrow a gap in r²SCAN+rVV10 was typically 25 to 40% narrower than HSE06's, which may itself be too narrow."]}, "run_times": {"relaxation_and_ground_state": ["The learned potential PET-MAD, first guess at the structure, which DFT may not use (28 atoms): 14 s on 4 vCPUs (Intel Xeon).", "r²SCAN+rVV10 single point, 3 runs (28 atoms): from 8 s (12 k-points) to 21 s (16 k-points, spin-polarised) on 16 vCPUs (AMD EPYC), summing to 40 s.", "r²SCAN+rVV10 relaxation, 4 runs (28 atoms): from 11 s (12 k-points, 6 steps) to 30 s (64 k-points, 2 steps) on 16 vCPUs, summing to 82 s.", "r²SCAN+rVV10 single point with band energies, 4 runs (28 atoms, 16 k-points): from 10 s (bands at 15 k-points) to 27 s (bands at 70 k-points) on 16 vCPUs, summing to 74 s.", "r²SCAN+rVV10+SOC single point with band energies (28 atoms, 12 k-points, bands at 12 k-points): 16 s on 16 vCPUs (AMD EPYC).", "Together these used 57 vCPU-minutes."]}}